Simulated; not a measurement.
{"formula": "Nb4InC3", "space_group": "P6_3/mmc", "property": "electric field gradients and quadrupole couplings", "method": {"name": "r²SCAN", "program": "dft", "known_error": "In our tests on 74 crystals, 83 quadrupole couplings of various elements lay typically 10% from the measured ones, and within 25% four times in five, though small ones can be far off."}, "notes": ["The gradients are for atoms at rest. Vzz is the tensor's principal value of largest size. A coupling is the size of eQVzz/h, for the isotope's tabulated quadrupole moment Q (Stone, IAEA, INDC(NDS)-0833, 2021). A site's number counts its element's sites in the structure's order.", "Spin–orbit coupling is left out, which can move the gradients at and beside In. In our tests it moved some heavy elements' by next to nothing, and Bi's in Bi₂Se₃ by over half."], "values": {"sites": {"Nb1": {"Vzz_1e21_V_per_m2": 4.51, "asymmetry": 0.0, "isotope": "93Nb", "quadrupole_coupling_size_MHz": 34.9, "highest_NQR_line_MHz": 5.82}, "Nb2": {"Vzz_1e21_V_per_m2": -1.41, "asymmetry": 0.0, "isotope": "93Nb", "quadrupole_coupling_size_MHz": 10.9, "highest_NQR_line_MHz": 1.81}, "In": {"Vzz_1e21_V_per_m2": -21.8, "asymmetry": 0.0, "Vzz_axis": "along c", "isotope": "115In", "quadrupole_coupling_size_MHz": 406, "highest_NQR_line_MHz": 67.7}, "C1": {"Vzz_1e21_V_per_m2": -0.4, "asymmetry": 0.0}, "C2": {"Vzz_1e21_V_per_m2": 0.15, "asymmetry": 0.0}}}, "structure": {"cell": {"a": 3.163, "c": 24.953}, "sites": [["Nb", "4e", 0, 0, 0.1518], ["Nb", "4f", "1/3", "2/3", 0.0535], ["In", "2c", "1/3", "2/3", 0.25], ["C", "2a", 0, 0, 0], ["C", "4f", "1/3", "2/3", 0.6052]], "relaxed_in": "r²SCAN", "starting_structure": "a calculated one from the Open Quantum Materials Database"}, "ground_state": {"method": "r²SCAN", "program": "dft", "energy_above_hull_meV_per_atom": 0, "magnetic_order": "none"}, "notes_on_the_results": {"notes": ["By Löwdin's projections, In's p orbital along the axis of Vzz holds 0.98 electrons, and the two across it 0.63 each on average. These counts move charge from anions to cations, so they compare only between sites with like neighbours, and to about 0.03 electron. In our tests such counts followed large changes of a gradient, but not always those of about 10%.", "At Nb1, Nb2, C1 and C2, a coarser mesh of k-points may change the gradient by up to a quarter, or by 0.04 × 10²¹ V/m² where it is small."]}, "run_times": {"this_property": ["r²SCAN single point with electric field gradients (16 atoms, 1,200 k-points): 10 s on 16 vCPUs (AMD EPYC).", "r²SCAN single point with electric field gradients (16 atoms, 512 k-points): 18 s on 4 vCPUs (AMD EPYC).", "r²SCAN single point (16 atoms, 512 k-points): 34 s on 4 vCPUs (AMD EPYC).", "Together these used 6.1 vCPU-minutes."]}}